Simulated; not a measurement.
{"formula": "Na2BiPaO6", "space_group": "R3", "property": "spin–orbit splittings at the band edges", "method": {"name": "r²SCAN with spin–orbit coupling", "program": "dft", "known_error": "In our tests on 11 semiconductors with no atom heavier than tellurium, r²SCAN's split-off energies were typically 5% under the measured ones (in Carrier and Wei, arXiv:cond-mat/0403409), while its gaps are usually too narrow, and its spin splittings have had only one test against measurement (Sakano et al., arXiv:1205.3005)."}, "notes": ["The bands, and so the gap, were made self-consistent with spin–orbit coupling, with no atom moved.", "Coordinates of k are in the reciprocal axes of the conventional cell.", "The remaining notes are on the crystal's structure and ground state.", "Few compounds of Pa have been made, so a missing competing phase is likelier than usual.", "Where empty 5f levels set the gap, that in r²SCAN can be far narrower than a hybrid functional's, and we haven't tested it against measurement.", "With spin–orbit coupling a gap in r²SCAN is usually too narrow, so it needn't be nearer the real one than the gap without."], "values": {"r²SCAN_gap_without_the_coupling_eV": 2.21, "r²SCAN_gap_with_the_coupling_eV": 2.08, "valence_top_at": "near k = (0.48, 0.03, 0.45)", "conduction_bottom_at": "near k = (0.01, 0.48, 1.03)", "valence_spin_splitting_meV": 13, "valence_spin_splitting_coefficient_α_eV_Å": 0.17, "conduction_spin_splitting_meV": 4, "conduction_spin_splitting_coefficient_α_eV_Å": 0.09}, "structure": {"cell": {"a": 5.761, "c": 14.637}, "sites": [["Na", "3a", 0, 0, 0], ["Na", "3a", 0, 0, 0.4995], ["Bi", "3a", 0, 0, 0.7278], ["Pa", "3a", 0, 0, 0.2284], ["O", "9b", 0.0737, 0.3359, 0.8052], ["O", "9b", 0.0788, 0.7319, 0.3071]], "relaxed_in": "r²SCAN", "starting_structure": "a calculated one from the Alexandria database"}, "ground_state": {"method": "r²SCAN", "program": "dft", "energy_above_hull_meV_per_atom": 27, "magnetic_order": "none"}, "notes_on_the_results": {"notes": ["Without the coupling, neither edge is a threefold level that lies clear of the other bands, so no split-off energy is given.", "Spins at the valence edge: the band's two branches lie 13 meV apart. The edge lies 0.041 Å⁻¹ from the zone-boundary point k = (0.5, 0, 0.5), where time reversal makes them meet, and 3.4 meV higher than the band there. Near that point they part by 2αk, with a linear coefficient α of 0.17 eV Å roughly along [2 −2 1] and next to nothing across it. The spins keep mostly to one axis, roughly along [3 −1 1]. Their component along it makes up 98% of their squared length, with each direction of k weighted by its splitting squared. The points that are equivalent to it, or nearly, have other axes, and over them all the share is 42%. Rashba's pattern makes up 5% of the spins' squared length, with the same weights.", "Spins at the conduction edge: the band's two branches lie 4.3 meV apart. The edge lies 0.026 Å⁻¹ from the zone-boundary point k = (0, 0.5, 1), where time reversal makes them meet, and under 1 meV lower than the band there. Near that point they part by 2αk, with a linear coefficient α of 0.09 eV Å roughly along [1 −1 0], 0.07 roughly along [2 2 −1], and next to nothing at right angles to both. The spins mix Rashba's pattern with a radial one. Their component along any one axis makes up at most 63% of their squared length, with each direction of k weighted by its splitting squared. The points that are equivalent to it, or nearly, have other axes, and over them all the share is 46%. Rashba's pattern makes up 68% of the spins' squared length, with the same weights."]}, "run_times": {"this_property": ["r²SCAN+SOC single point with band energies (10 atoms, 4×4×4 k-mesh, with a search for the band edges over many further k-points): 16 s on 16 vCPUs (AMD EPYC)."]}}